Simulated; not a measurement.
{"material": "amorphous SiO₂/largely crystalline HfO₂ with an oxide layer of 75% Y and 25% Ta", "family": "dipole layers between amorphous silica and largely crystalline hafnia", "design": {"dopant": "Y", "codopant": "Ta", "share": 25}, "added_cations_1e14_per_cm2": {"Ta": 1.81, "Y": 5.44}, "method": "Learned potentials made this structure. NEP89 quenched the two films, and PET-MAD relaxed them, and then, with every mass set to 25 u, melted the middle of the stack at 5000 K, held it at 3200 K for 4.5 ps, cooled it to 1400 K in 9 ps and then to 100 K, and relaxed it. r²SCAN at 500 eV (PAW, Γ point, dipole correction) then relaxed it for up to 12 steps, towards 0.12 eV/Å. Atoms tagged 0 stayed where the potentials put them, and those tagged 2 moved as one body. The undoped stacks' and crystalline oxides' values were calculated beforehand in the DFT code, with the same PAW files. A threshold shift is the vacuum step of a blank, which is the same stack with a layer of HfO₂, less this stack's.", "check_against_measurements": "This method missed its check: for six elements, differences between mean shifts were 0.32 V off, where 0.25 was allowed and predicting no change gives 0.44. That supports a large change's direction, and not its size. The other quantities are unchecked. Measured with Y alone, in other stacks: −0.14 V for 0.1 nm of its oxide, and −0.22 V for 0.7 nm (Zheng et al., IEEE Transactions on Electron Devices, 2022).", "limits": "There is no silicon channel, gate metal or fixed charge, and the layer was put at the interface by hand. The potentials have no explicit long-range electrostatics. PET-MAD's energies favour large dipoles more than r²SCAN's do, so it probably exaggerates differences between layers. The slab's free faces can set its gap. The melt's height is fixed by an assumed volume for each oxide, which the added thickness mostly repeats.", "note": "This is one small glass. Its step scatters from glass to glass by 0.6 to 1.2 V, depending on the layer, so only the mean of many is a prediction. A state's shares are as the DFT code divides it among the atoms, and another division would give other shares.", "zero_of_the_shifts": "The blank only adds HfO₂ to HfO₂, which should shift nothing, yet its vacuum step lies 0.26 ± 0.05 V from that of the stack with no layer, for an unknown cause. So the zero of these shifts is unsure by about that much, and those from the blank were mostly more negative than the measured ones. This layer's mean shift is negative from the blank and positive from the stack with no layer, so the calculation doesn't show which way it moves a threshold.", "threshold_shift_of_all_cells_V": {"mean": -0.205, "standard_error": 0.072, "cells": 128, "mean_from_the_stack_with_no_layer": 0.06}, "r2SCAN": {"vacuum_step_hafnia_less_silica_eV": -1.999, "slab_gap_eV": 3.398, "highest_filled_state_shares": {"O": 0.95, "Si": 0.03, "Hf": 0.0, "Y": 0.01, "Ta": 0.0}, "lowest_empty_state_shares": {"O": 0.39, "Si": 0.0, "Hf": 0.61, "Y": 0.0, "Ta": 0.0}, "threshold_shift_V": 0.169, "largest_force_left_eV_per_angstrom": 1.21, "dopants": {"Ta": {"effective_coordination_number": 5.25, "oxygen_bond_angstrom": 1.953, "share_of_its_oxygens_on_Si": 0.3, "share_of_its_oxygens_on_Hf": 0.2}, "Y": {"effective_coordination_number": 5.12, "oxygen_bond_angstrom": 2.264, "share_of_its_oxygens_on_Si": 0.48, "share_of_its_oxygens_on_Hf": 0.37}}, "Si_O_Si_bridges": 42, "oxygens_on_one_Si": 12, "O_O_bonds": 0}, "structure_from_the_learned_potentials": {"cell_angstrom": [10.5, 10.5, 29.0], "elements": "O O Si O O Si O O O O Si Si O Si O O Si Si Si O Si O O O Si Si O O O O Si Si O O O O Si O O O O O Si O Si Si O Si O O O O Si O O O O O O O O Si O Si Si Si O O Si O O O O O Hf O O O O O O Hf Hf Hf Hf O Hf Hf O O O O O O O Hf O Hf O O O O O O Hf O Hf Hf O O Hf O Hf O O O O O Hf Hf Hf O O Hf O O O Hf O O O Hf Hf O O Hf O O O O Hf Hf O O O O O O Y Ta O Y O O Y Y Y O O O Y Ta O O O O", "tags": "1001110011011110011100101001010001101000000101000011000101100111111101012112212121111221111122222121122112221122212211111111222211122122121122221111111111111111111111", "positions_angstrom": [[10.177, 2.869, 11.997], [4.109, 6.675, 7.37], [1.584, 4.051, 7.893], [9.989, 0.556, 10.202], [6.367, 5.886, 11.282], [0.993, 0.215, 10.593], [2.352, 7.379, 5.616], [8.678, 5.124, 7.51], [4.452, 1.092, 10.394], [8.832, 3.469, 9.622], [1.629, 8.667, 6.337], [7.708, 5.634, 12.157], [0.942, 9.005, 13.708], [2.106, 8.376, 9.494], [5.018, 6.029, 15.742], [1.655, 8.47, 7.963], [7.398, 9.168, 8.426], [2.441, 5.372, 10.457], [8.604, 0.107, 10.951], [3.545, 3.104, 12.003], [3.836, 0.393, 6.194], [2.869, 3.189, 7.425], [2.002, 5.219, 12.038], [0.127, 3.354, 7.729], [3.018, 4.261, 12.997], [7.943, 5.652, 6.146], [7.91, 9.407, 5.326], [1.039, 9.064, 10.522], [6.96, 10.434, 7.506], [1.965, 6.881, 10.099], [5.672, 6.67, 7.789], [6.789, 10.482, 5.885], [5.194, 10.15, 5.644], [3.5, 9.215, 9.607], [2.664, 6.886, 14.782], [5.534, 3.272, 6.551], [1.362, 0.09, 13.569], [0.074, 8.82, 5.849], [6.182, 8.06, 8.485], [6.534, 6.389, 6.458], [7.602, 4.289, 5.273], [2.514, 9.981, 5.943], [3.943, 3.288, 6.195], [8.962, 9.806, 12.323], [9.007, 8.393, 6.052], [4.22, 6.65, 14.427], [3.984, 0.674, 7.8], [2.973, 6.073, 6.364], [8.116, 2.613, 7.176], [3.692, 1.853, 5.441], [7.762, 9.671, 9.916], [1.717, 4.326, 9.496], [9.042, 3.619, 8.024], [3.614, 4.779, 5.541], [7.008, 1.477, 5.24], [4.01, 5.36, 10.376], [8.846, 6.849, 5.499], [1.986, 0.822, 9.478], [7.928, 4.02, 12.08], [8.65, 8.45, 7.65], [5.913, 5.393, 8.757], [3.546, 0.35, 9.315], [1.592, 0.566, 12.046], [8.8, 2.966, 11.193], [4.848, 2.203, 11.536], [5.554, 4.927, 10.278], [8.928, 6.513, 11.604], [5.687, 3.348, 10.649], [7.038, 2.917, 6.01], [7.936, 1.55, 11.228], [1.665, 5.462, 7.115], [5.375, 1.418, 12.831], [0.331, 6.248, 23.753], [6.363, 8.184, 17.923], [2.847, 4.558, 19.645], [7.971, 7.99, 21.744], [5.251, 0.994, 21.939], [0.762, 2.633, 16.442], [8.015, 2.738, 23.699], [3.528, 9.791, 19.75], [0.326, 2.749, 23.758], [5.068, 9.706, 18.086], [2.695, 7.825, 19.495], [10.227, 6.387, 18.386], [5.618, 6.285, 17.675], [0.324, 9.751, 23.76], [6.723, 4.489, 23.326], [7.576, 8.036, 19.661], [6.138, 0.964, 18.134], [4.097, 4.643, 18.13], [6.655, 6.161, 19.506], [6.609, 2.83, 19.767], [7.971, 4.487, 21.741], [8.015, 9.735, 23.705], [5.25, 4.494, 21.936], [1.473, 8.0, 23.33], [0.0, 0.996, 21.942], [2.553, 1.231, 19.602], [2.721, 8.006, 21.744], [3.942, 2.763, 20.092], [4.615, 10.007, 16.242], [7.971, 0.986, 21.746], [5.25, 7.997, 21.938], [9.129, 2.686, 20.075], [5.219, 2.803, 18.145], [10.498, 7.999, 21.944], [4.135, 2.745, 22.225], [6.722, 7.99, 23.329], [3.493, 1.494, 17.902], [10.455, 6.522, 16.37], [1.471, 0.999, 23.334], [8.02, 6.234, 23.699], [9.386, 2.744, 22.228], [1.459, 3.064, 19.35], [5.574, 2.742, 23.753], [2.766, 9.751, 23.704], [4.968, 2.817, 16.061], [0.866, 0.652, 18.736], [7.847, 4.433, 19.548], [9.991, 9.785, 18.14], [10.349, 2.565, 18.193], [9.082, 9.781, 20.049], [3.863, 6.296, 20.192], [7.599, 1.0, 19.637], [2.722, 4.497, 21.74], [2.772, 6.249, 23.694], [2.769, 2.752, 23.702], [9.388, 6.243, 22.227], [6.611, 4.28, 17.657], [8.983, 7.994, 18.219], [3.89, 7.724, 17.954], [9.384, 9.746, 22.231], [6.72, 0.989, 23.331], [6.488, 9.736, 19.913], [5.578, 6.243, 23.75], [4.138, 6.246, 22.222], [9.126, 6.238, 20.123], [0.0, 4.494, 21.942], [1.487, 6.051, 19.277], [1.103, 8.367, 18.227], [1.476, 4.497, 23.328], [4.134, 9.746, 22.229], [5.573, 9.742, 23.757], [2.721, 1.003, 21.747], [2.665, 0.374, 14.469], [10.481, 0.836, 14.107], [7.509, 6.251, 16.408], [2.202, 3.564, 14.198], [6.405, 4.285, 15.283], [8.907, 6.034, 15.157], [4.255, 5.219, 13.502], [5.275, 10.103, 14.228], [10.117, 9.599, 16.112], [9.473, 4.478, 18.207], [0.217, 7.083, 12.482], [1.439, 8.137, 15.881], [10.432, 3.278, 14.122], [9.176, 7.837, 14.246], [7.5, 10.258, 14.711], [8.9, 1.049, 18.003], [2.879, 2.098, 15.825], [9.179, 9.748, 14.314], [10.339, 5.498, 13.858], [7.397, 5.855, 13.754], [4.883, 7.991, 13.849], [8.662, 4.083, 15.265]]}, "structure_after_r2SCAN": {"cell_angstrom": [10.5, 10.5, 29.0], "elements": "O O Si O O Si O O O O Si Si O Si O O Si Si Si O Si O O O Si Si O O O O Si Si O O O O Si O O O O O Si O Si Si O Si O O O O Si O O O O O O O O Si O Si Si Si O O Si O O O O O Hf O O O O O O Hf Hf Hf Hf O Hf Hf O O O O O O O Hf O Hf O O O O O O Hf O Hf Hf O O Hf O Hf O O O O O Hf Hf Hf O O Hf O O O Hf O O O Hf Hf O O Hf O O O O Hf Hf O O O O O O Y Ta O Y O O Y Y Y O O O Y Ta O O O O", "tags": "1001110011011110011100101001010001101000000101000011000101100111111101012112212121111221111122222121122112221122212211111111222211122122121122221111111111111111111111", "positions_angstrom": [[10.138, 2.928, 11.887], [4.109, 6.675, 7.37], [1.584, 4.051, 7.893], [9.86, 0.671, 10.062], [6.382, 5.994, 11.233], [0.864, 0.337, 10.472], [2.352, 7.379, 5.616], [8.678, 5.124, 7.51], [4.312, 1.283, 10.345], [8.768, 3.575, 9.6], [1.629, 8.667, 6.337], [7.714, 5.76, 12.124], [0.652, 9.224, 13.586], [2.043, 8.473, 9.509], [4.663, 6.636, 15.742], [1.655, 8.47, 7.963], [7.398, 9.168, 8.426], [2.418, 5.486, 10.431], [8.486, 0.25, 10.854], [3.475, 3.278, 12.009], [3.836, 0.393, 6.194], [2.869, 3.189, 7.425], [1.929, 5.347, 11.996], [0.127, 3.354, 7.729], [2.866, 4.39, 12.996], [7.943, 5.652, 6.146], [7.91, 9.407, 5.326], [0.923, 9.186, 10.452], [6.96, 10.434, 7.506], [1.906, 6.986, 10.115], [5.672, 6.67, 7.789], [6.789, 10.482, 5.885], [5.194, 10.15, 5.644], [3.424, 9.33, 9.674], [2.257, 7.176, 14.476], [5.534, 3.272, 6.551], [1.041, 0.304, 13.435], [0.074, 8.82, 5.849], [6.182, 8.06, 8.485], [6.534, 6.389, 6.458], [7.602, 4.289, 5.273], [2.514, 9.981, 5.943], [3.943, 3.288, 6.195], [8.767, 9.948, 12.224], [9.007, 8.393, 6.052], [3.854, 6.947, 14.305], [3.984, 0.674, 7.8], [2.973, 6.073, 6.364], [8.116, 2.613, 7.176], [3.692, 1.853, 5.441], [7.666, 9.739, 9.896], [1.756, 4.389, 9.483], [9.042, 3.619, 8.024], [3.614, 4.779, 5.541], [7.008, 1.477, 5.24], [3.993, 5.529, 10.404], [8.846, 6.849, 5.499], [1.885, 0.912, 9.363], [7.96, 4.14, 12.109], [8.65, 8.45, 7.65], [5.913, 5.393, 8.757], [3.455, 0.444, 9.296], [1.416, 0.73, 11.933], [8.745, 3.066, 11.145], [4.735, 2.346, 11.512], [5.522, 5.034, 10.285], [8.964, 6.608, 11.612], [5.637, 3.474, 10.706], [7.038, 2.917, 6.01], [7.818, 1.688, 11.148], [1.665, 5.462, 7.115], [5.212, 1.502, 12.785], [-0.303, 6.854, 23.506], [5.348, 8.647, 17.946], [2.071, 5.125, 19.43], [7.337, 8.595, 21.498], [4.616, 1.6, 21.693], [0.418, 2.954, 16.256], [7.381, 3.343, 23.452], [2.928, 10.325, 19.574], [-0.309, 3.354, 23.512], [4.5, 10.514, 17.95], [2.017, 8.405, 19.276], [9.589, 7.069, 18.202], [4.596, 6.751, 17.813], [-0.31, 10.357, 23.513], [6.089, 5.095, 23.079], [6.877, 8.613, 19.416], [5.677, 1.632, 17.884], [3.278, 5.109, 17.862], [6.013, 6.717, 19.398], [6.024, 3.426, 19.591], [7.337, 5.092, 21.494], [7.381, 10.34, 23.458], [4.616, 5.1, 21.689], [0.839, 8.605, 23.084], [-0.634, 1.602, 21.696], [1.906, 1.777, 19.412], [2.087, 8.611, 21.497], [3.295, 3.365, 19.868], [4.203, 10.575, 16.047], [7.337, 1.592, 21.5], [4.616, 8.603, 21.691], [8.53, 3.252, 19.844], [4.616, 3.39, 18.04], [9.864, 8.604, 21.697], [3.501, 3.35, 21.979], [6.087, 8.595, 23.082], [3.072, 1.841, 17.81], [10.281, 6.93, 16.311], [0.837, 1.605, 23.087], [7.386, 6.839, 23.453], [8.752, 3.349, 21.981], [0.839, 3.587, 19.102], [4.94, 3.348, 23.506], [2.132, 10.356, 23.457], [4.519, 3.362, 15.989], [0.278, 1.184, 18.523], [7.272, 5.044, 19.328], [9.385, 10.344, 17.877], [9.78, 3.139, 17.838], [8.47, 10.402, 19.82], [3.324, 6.879, 19.824], [7.105, 1.632, 19.398], [2.088, 5.103, 21.493], [2.137, 6.855, 23.448], [2.135, 3.358, 23.455], [8.754, 6.849, 21.98], [5.894, 4.991, 17.615], [8.222, 8.624, 17.942], [2.748, 8.166, 17.493], [8.75, 10.352, 21.984], [6.086, 1.595, 23.084], [5.892, 10.406, 19.64], [4.944, 6.848, 23.503], [3.504, 6.852, 21.975], [8.448, 6.866, 19.898], [-0.634, 5.1, 21.695], [0.762, 6.629, 19.268], [0.3, 8.91, 18.329], [0.842, 5.102, 23.082], [3.5, 10.352, 21.982], [4.939, 10.348, 23.51], [2.087, 1.609, 21.5], [2.264, 0.504, 14.448], [10.159, 1.034, 13.943], [7.415, 6.615, 16.298], [1.947, 3.68, 14.093], [6.073, 4.86, 15.325], [8.758, 6.243, 15.131], [4.049, 5.382, 13.626], [5.076, 10.252, 14.11], [9.871, 9.914, 15.964], [8.954, 5.052, 18.063], [0.269, 7.15, 12.547], [1.269, 8.54, 15.824], [10.101, 3.418, 14.034], [9.07, 7.961, 14.143], [7.251, 10.226, 14.615], [8.355, 1.649, 17.71], [2.594, 2.293, 15.655], [8.962, 9.853, 14.155], [10.229, 5.582, 13.885], [7.3, 6.038, 13.686], [4.524, 8.222, 13.622], [8.365, 4.282, 15.323]]}, "run_times": ["melt and quench of 2 cells with the learned potential PET-MAD, 64 runs (166 atoms): 3,038 to 5,411 s each on 4 vCPUs (AMD EPYC).", "r²SCAN relaxation, 128 runs (166 atoms): 117 to 782 s each on 16 vCPUs (AMD EPYC, Intel Xeon).", "HSE06 single point, 4 runs (166 atoms): 373 to 841 s each on 16 vCPUs (AMD EPYC, Intel Xeon)."]}